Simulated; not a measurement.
{"material": "amorphous SiO₂/largely crystalline HfO₂ with an oxide layer of 75% Sn and 25% Al", "family": "dipole layers between amorphous silica and largely crystalline hafnia", "design": {"dopant": "Sn", "codopant": "Al", "share": 25}, "added_cations_1e14_per_cm2": {"Al": 1.81, "Sn": 5.44}, "method": "Learned potentials made this structure. NEP89 quenched the two films, and PET-MAD relaxed them, and then, with every mass set to 25 u, melted the middle of the stack at 5000 K, held it at 3200 K for 4.5 ps, cooled it to 1400 K in 9 ps and then to 100 K, and relaxed it. r²SCAN at 500 eV (PAW, Γ point, dipole correction) then relaxed it for up to 12 steps, towards 0.12 eV/Å. Atoms tagged 0 stayed where the potentials put them, and those tagged 2 moved as one body. The undoped stacks' and crystalline oxides' values were calculated beforehand in the DFT code, with the same PAW files. A threshold shift is the vacuum step of a blank, which is the same stack with a layer of HfO₂, less this stack's.", "check_against_measurements": "This method missed its check: for six elements, differences between mean shifts were 0.32 V off, where 0.25 was allowed and predicting no change gives 0.44. That supports a large change's direction, and not its size. The other quantities are unchecked. Measured with Al alone, in other stacks: +40 mV for each 10¹⁴/cm² (Suarez-Segovia et al., IEEE Electron Device Letters), and +0.12 V for 0.56 nm of its oxide (Zheng et al., IEEE Transactions on Electron Devices, 2022). No measured shift was compared for Sn.", "limits": "There is no silicon channel, gate metal or fixed charge, and the layer was put at the interface by hand. The potentials have no explicit long-range electrostatics. PET-MAD's energies favour large dipoles more than r²SCAN's do, so it probably exaggerates differences between layers. The slab's free faces can set its gap. The melt's height is fixed by an assumed volume for each oxide, which the added thickness mostly repeats.", "note": "This is one small glass. Its step scatters from glass to glass by 0.6 to 1.2 V, depending on the layer, so only the mean of many is a prediction. A state's shares are as the DFT code divides it among the atoms, and another division would give other shares.", "zero_of_the_shifts": "The blank only adds HfO₂ to HfO₂, which should shift nothing, yet its vacuum step lies 0.26 ± 0.05 V from that of the stack with no layer, for an unknown cause. So the zero of these shifts is unsure by about that much, and those from the blank were mostly more negative than the measured ones.", "threshold_shift_of_all_cells_V": {"mean": 0.015, "standard_error": 0.067, "cells": 117, "mean_from_the_stack_with_no_layer": 0.282}, "r2SCAN": {"vacuum_step_hafnia_less_silica_eV": -2.042, "slab_gap_eV": 2.689, "highest_filled_state_shares": {"Si": 0.01, "O": 0.94, "Hf": 0.03, "Sn": 0.01, "Al": 0.01}, "lowest_empty_state_shares": {"Si": 0.02, "O": 0.57, "Hf": 0.03, "Sn": 0.37, "Al": 0.0}, "threshold_shift_V": 0.129, "largest_force_left_eV_per_angstrom": 0.113, "dopants": {"Al": {"effective_coordination_number": 3.82, "oxygen_bond_angstrom": 1.765, "share_of_its_oxygens_on_Si": 0.75, "share_of_its_oxygens_on_Hf": 0.0}, "Sn": {"effective_coordination_number": 4.98, "oxygen_bond_angstrom": 2.03, "share_of_its_oxygens_on_Si": 0.39, "share_of_its_oxygens_on_Hf": 0.48}}, "Si_O_Si_bridges": 40, "oxygens_on_one_Si": 16, "O_O_bonds": 0}, "structure_from_the_learned_potentials": {"cell_angstrom": [10.5, 10.5, 29.0], "elements": "Si Si O O O O Si Si O Si Si Si O O Si O O O O O Si Si Si O Si Si O O Si Si O Si O O O O O Si Si O O O O O O O O O O O Si O Si O O O Si O O O Si O O O O O O O O Si Si O O O O O O O O Hf Hf O Hf Hf O O Hf O O Hf Hf O O O Hf O O O O O O O Hf O O Hf Hf Hf Hf O O Hf Hf O O O Hf Hf O O O O O O Hf O O Hf Hf O O O O Hf O O Hf O O O Hf O Hf O O O O O Sn O Sn O O O O Sn Sn O O O Al Sn O O Sn O Al", "tags": "01010001011101111101010101100000111011110001101110110101101000011001101012222211222222211221121212121111111222211221222111212212121221111122111111111111111111111111111", "positions_angstrom": [[0.085, 1.847, 6.241], [0.992, 8.024, 9.211], [5.733, 1.923, 8.903], [3.173, 4.647, 12.081], [9.48, 2.924, 5.609], [9.494, 8.159, 6.18], [8.336, 3.964, 6.236], [10.263, 9.393, 11.315], [6.788, 7.422, 5.951], [3.0, 3.281, 11.241], [6.879, 1.318, 9.902], [4.228, 0.658, 12.656], [6.843, 3.628, 5.662], [4.429, 4.55, 14.364], [5.495, 9.159, 10.663], [5.618, 1.068, 13.398], [6.306, 8.213, 11.671], [10.413, 0.49, 11.312], [8.656, 5.58, 6.132], [8.311, 7.269, 13.073], [0.212, 9.227, 6.532], [0.01, 3.764, 11.362], [4.4, 2.756, 8.508], [9.788, 2.945, 12.554], [8.275, 7.118, 6.612], [8.844, 7.297, 9.663], [9.033, 8.737, 10.469], [4.267, 8.167, 5.169], [3.259, 9.254, 5.919], [3.869, 7.798, 8.288], [1.657, 8.867, 5.808], [5.261, 3.991, 5.923], [6.975, 2.217, 16.54], [7.944, 6.391, 10.632], [10.035, 9.255, 12.994], [4.216, 2.88, 5.298], [4.414, 10.035, 11.503], [5.963, 0.988, 16.485], [7.167, 6.88, 11.988], [3.694, 3.402, 9.788], [1.594, 2.156, 5.691], [10.28, 0.24, 6.044], [2.362, 7.375, 8.716], [4.774, 8.179, 9.578], [1.099, 8.704, 10.692], [8.092, 7.309, 8.233], [8.346, 1.527, 9.25], [3.618, 2.011, 12.018], [8.201, 0.964, 13.609], [3.715, 9.208, 7.49], [6.989, 1.87, 13.029], [6.523, 10.232, 9.997], [5.203, 6.975, 5.848], [7.024, 3.304, 13.888], [8.313, 3.641, 7.817], [3.559, 6.23, 16.428], [9.417, 8.025, 13.966], [0.012, 2.103, 7.842], [10.37, 6.849, 9.3], [4.516, 6.73, 7.288], [3.172, 1.799, 5.968], [5.078, 5.465, 5.223], [3.427, 1.845, 7.579], [0.123, 5.242, 11.999], [9.751, 3.687, 9.936], [3.462, 0.288, 5.412], [4.916, 3.97, 7.535], [3.221, 0.04, 13.763], [6.919, 2.022, 11.393], [9.313, 2.744, 8.71], [3.153, 5.145, 13.629], [0.502, 9.185, 8.15], [8.708, 8.531, 15.321], [4.307, 4.214, 22.018], [1.83, 2.459, 23.776], [4.639, 5.964, 23.83], [9.889, 2.457, 23.83], [1.83, 5.962, 23.776], [2.91, 9.504, 20.182], [9.51, 5.993, 18.492], [3.196, 9.461, 22.303], [7.079, 9.463, 23.774], [5.784, 7.71, 23.404], [0.532, 4.206, 23.405], [4.306, 0.712, 22.019], [1.779, 7.712, 21.817], [0.532, 7.708, 23.404], [5.582, 2.453, 19.811], [8.142, 0.522, 18.326], [0.535, 0.707, 23.406], [8.447, 9.46, 22.303], [9.568, 2.52, 16.483], [8.11, 2.475, 20.083], [9.559, 0.708, 22.018], [4.069, 2.543, 18.302], [7.029, 7.708, 21.817], [3.232, 9.427, 16.266], [1.83, 9.459, 23.776], [1.712, 4.602, 14.342], [7.081, 5.963, 23.777], [0.159, 0.524, 18.161], [0.404, 9.437, 20.08], [6.729, 4.214, 19.573], [0.401, 4.621, 17.75], [8.105, 7.699, 18.026], [1.541, 7.681, 19.765], [1.551, 4.254, 19.681], [3.195, 5.963, 22.303], [5.782, 0.71, 23.405], [4.638, 9.46, 23.83], [7.077, 2.459, 23.775], [6.899, 8.147, 16.122], [9.514, 9.402, 18.632], [9.89, 5.958, 23.828], [1.779, 4.21, 21.82], [7.024, 5.435, 15.495], [8.446, 2.457, 22.304], [8.446, 5.958, 22.302], [4.636, 2.464, 23.831], [5.531, 7.881, 17.818], [2.944, 4.247, 18.269], [9.764, 4.528, 14.989], [9.557, 4.206, 22.019], [0.37, 2.55, 19.693], [3.196, 2.463, 22.303], [7.029, 0.71, 21.818], [2.879, 2.464, 20.1], [5.781, 4.212, 23.406], [1.555, 0.712, 19.698], [7.026, 4.212, 21.82], [8.179, 5.977, 20.081], [1.779, 0.713, 21.818], [9.557, 7.709, 22.016], [6.763, 7.71, 19.647], [5.555, 7.734, 14.811], [2.891, 5.939, 20.149], [6.718, 0.71, 19.754], [2.998, 6.775, 13.614], [4.308, 7.712, 22.016], [9.889, 9.458, 23.829], [4.09, 9.424, 18.461], [0.337, 5.913, 19.991], [4.119, 5.928, 18.278], [8.179, 9.335, 20.184], [6.278, 5.705, 12.555], [4.517, 1.63, 16.066], [2.977, 0.651, 18.261], [0.147, 7.06, 14.26], [0.782, 3.546, 15.954], [1.432, 3.048, 11.04], [3.641, 7.731, 15.208], [2.988, 7.744, 18.415], [5.382, 4.196, 18.025], [5.66, 6.018, 19.762], [0.913, 1.475, 14.643], [2.718, 0.805, 15.525], [8.012, 3.756, 15.839], [2.239, 2.434, 16.649], [0.129, 7.714, 18.196], [8.228, 4.273, 18.043], [6.091, 4.896, 14.05], [9.337, 2.191, 18.429], [5.475, 0.664, 18.06], [5.612, 9.435, 19.894], [10.113, 1.118, 13.17], [6.461, 10.056, 16.0], [0.184, 5.43, 13.718]]}, "structure_after_r2SCAN": {"cell_angstrom": [10.5, 10.5, 29.0], "elements": "Si Si O O O O Si Si O Si Si Si O O Si O O O O O Si Si Si O Si Si O O Si Si O Si O O O O O Si Si O O O O O O O O O O O Si O Si O O O Si O O O Si O O O O O O O O Si Si O O O O O O O O Hf Hf O Hf Hf O O Hf O O Hf Hf O O O Hf O O O O O O O Hf O O Hf Hf Hf Hf O O Hf Hf O O O Hf Hf O O O O O O Hf O O Hf Hf O O O O Hf O O Hf O O O Hf O Hf O O O O O Sn O Sn O O O O Sn Sn O O O Al Sn O O Sn O Al", "tags": "01010001011101111101010101100000111011110001101110110101101000011001101012222211222222211221121212121111111222211221222111212212121221111122111111111111111111111111111", "positions_angstrom": [[0.085, 1.847, 6.241], [0.98, 8.0, 9.184], [5.733, 1.923, 8.903], [3.096, 4.403, 12.034], [9.48, 2.924, 5.609], [9.494, 8.159, 6.18], [8.336, 3.964, 6.236], [10.215, 9.245, 11.315], [6.788, 7.422, 5.951], [2.897, 3.064, 11.183], [6.87, 1.273, 9.858], [4.157, 0.459, 12.576], [6.843, 3.628, 5.662], [4.353, 4.356, 14.269], [5.582, 9.057, 10.602], [5.499, 0.939, 13.372], [6.42, 8.096, 11.578], [10.29, 0.344, 11.258], [8.656, 5.58, 6.132], [8.268, 7.067, 13.103], [0.212, 9.227, 6.532], [-0.045, 3.685, 11.352], [4.4, 2.756, 8.508], [9.628, 2.862, 12.482], [8.275, 7.118, 6.612], [8.866, 7.175, 9.631], [9.002, 8.587, 10.475], [4.267, 8.167, 5.169], [3.259, 9.254, 5.919], [3.869, 7.798, 8.288], [1.657, 8.867, 5.808], [5.261, 3.991, 5.923], [6.805, 1.859, 16.296], [8.033, 6.208, 10.607], [9.967, 9.094, 12.985], [4.216, 2.88, 5.298], [4.466, 9.854, 11.458], [5.79, 0.626, 16.221], [7.196, 6.718, 11.915], [3.601, 3.313, 9.766], [1.594, 2.156, 5.691], [10.28, 0.24, 6.044], [2.362, 7.375, 8.716], [4.835, 8.098, 9.539], [1.073, 8.614, 10.697], [8.092, 7.309, 8.233], [8.35, 1.53, 9.264], [3.527, 1.77, 11.896], [8.066, 0.834, 13.548], [3.715, 9.208, 7.49], [6.853, 1.745, 12.972], [6.559, 10.176, 9.94], [5.203, 6.975, 5.848], [6.893, 3.19, 13.802], [8.313, 3.641, 7.817], [3.36, 5.938, 16.191], [9.366, 7.876, 13.973], [0.012, 2.103, 7.842], [10.394, 6.786, 9.237], [4.516, 6.73, 7.288], [3.172, 1.799, 5.968], [5.078, 5.465, 5.223], [3.427, 1.845, 7.579], [0.117, 5.138, 12.018], [9.754, 3.712, 9.907], [3.462, 0.288, 5.412], [4.916, 3.97, 7.535], [3.125, -0.214, 13.626], [6.821, 1.931, 11.363], [9.313, 2.744, 8.71], [3.036, 4.891, 13.562], [0.502, 9.185, 8.15], [8.626, 8.369, 15.324], [4.032, 3.814, 21.733], [1.555, 2.058, 23.491], [4.364, 5.563, 23.544], [9.614, 2.056, 23.545], [1.555, 5.561, 23.491], [2.658, 9.128, 19.909], [9.301, 5.603, 18.243], [2.921, 9.06, 22.018], [6.804, 9.062, 23.489], [5.509, 7.309, 23.119], [0.258, 3.806, 23.12], [4.032, 0.311, 21.734], [1.504, 7.311, 21.532], [0.257, 7.307, 23.119], [5.356, 2.055, 19.536], [7.928, 0.11, 18.033], [0.26, 0.306, 23.12], [8.172, 9.059, 22.017], [9.381, 2.176, 16.203], [7.879, 2.065, 19.793], [9.284, 0.308, 21.733], [3.86, 2.174, 18.015], [6.754, 7.307, 21.532], [3.02, 9.091, 16.058], [1.555, 9.059, 23.491], [1.606, 4.348, 14.294], [6.806, 5.562, 23.492], [-0.051, 0.124, 17.834], [0.16, 9.047, 19.76], [6.496, 3.82, 19.309], [0.217, 4.237, 17.546], [7.904, 7.275, 17.767], [1.313, 7.291, 19.48], [1.316, 3.856, 19.406], [2.921, 5.563, 22.018], [5.507, 0.309, 23.12], [4.363, 9.06, 23.544], [6.802, 2.059, 23.489], [6.742, 7.761, 15.891], [9.302, 8.989, 18.295], [9.615, 5.557, 23.542], [1.504, 3.81, 21.534], [6.934, 5.278, 15.418], [8.171, 2.057, 22.019], [8.172, 5.558, 22.017], [4.361, 2.063, 23.546], [5.369, 7.565, 17.538], [2.746, 3.882, 18.01], [9.626, 4.343, 14.916], [9.282, 3.805, 21.734], [0.125, 2.144, 19.389], [2.921, 2.062, 22.017], [6.754, 0.309, 21.533], [2.624, 2.072, 19.816], [5.506, 3.811, 23.121], [1.319, 0.32, 19.399], [6.752, 3.811, 21.535], [7.933, 5.569, 19.811], [1.504, 0.312, 21.533], [9.282, 7.308, 21.73], [6.544, 7.328, 19.373], [5.4, 7.317, 14.558], [2.64, 5.544, 19.877], [6.501, 0.31, 19.468], [2.794, 6.507, 13.451], [4.033, 7.312, 21.731], [9.614, 9.057, 23.544], [3.896, 9.049, 18.228], [0.094, 5.526, 19.752], [3.899, 5.538, 18.02], [7.956, 8.932, 19.877], [6.256, 5.558, 12.429], [4.326, 1.32, 15.886], [2.776, 0.255, 17.993], [0.093, 6.918, 14.318], [0.613, 3.2, 15.759], [1.318, 2.84, 11.076], [3.496, 7.456, 14.993], [2.816, 7.363, 18.191], [5.185, 3.813, 17.749], [5.426, 5.643, 19.48], [0.807, 1.288, 14.461], [2.538, 0.485, 15.375], [7.835, 3.488, 15.668], [2.038, 2.08, 16.518], [-0.061, 7.295, 17.91], [8.03, 3.866, 17.797], [5.976, 4.834, 13.948], [9.103, 1.767, 18.126], [5.292, 0.251, 17.787], [5.379, 9.044, 19.669], [9.944, 1.027, 13.049], [6.207, 9.675, 15.702], [0.113, 5.298, 13.734]]}, "run_times": ["melt and quench of 2 cells with the learned potential PET-MAD, 64 runs (167 atoms): 3,048 to 6,376 s each on 4 vCPUs (AMD EPYC, Intel Xeon).", "r²SCAN relaxation, 128 runs (167 atoms): 121 to 1,069 s each on 16 vCPUs (AMD EPYC, Intel Xeon).", "HSE06 single point, 2 runs (167 atoms): 649 to 962 s each on 16 vCPUs (Intel Xeon)."]}